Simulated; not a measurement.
{"formula": "MgCN2", "space_group": "P6_3/mmc", "property": "point defect", "of": {"defect": "Zn on Mg's site"}, "method": {"name": "HSE06 supercell at one k-point, with the atoms held where r²SCAN left them after a search in PBEsol, and corrected for its size", "program": "VASP 6.6.1, with our DFT code for the band gap and the permittivities, and pydefect 0.10.1 for the correction"}, "notes": ["Charges from +2 to −2 were calculated, in a supercell of 72 atoms whose images lie 9.8 Å apart. There, at one mean-value k-point, away from Γ, VASP relaxed 14 defect structures with PBEsol, and then, with r²SCAN, the best at each charge that the defect held. A relaxation stops, often at its first step in the second functional, once it is predicted to gain under 4 meV more in the first or 8 meV in the second, and that gain is counted. One that runs out of steps may have up to 50 meV left. The size correction (after Kumagai and Oba) uses a static permittivity of 6.0 to 12.1 by axis.", "An electron that might trap itself beside it wasn't sought.", "The remaining notes are on the crystal's structure and ground state.", "The gap in r²SCAN is typically 20 to 30% too narrow, by our tests."], "caution": "Some of these results are doubtful; see the notes after them.", "structure": {"cell": {"a": 3.263, "c": 9.421}, "sites": [["Mg", "2a", 0, 0, 0], ["C", "2c", "1/3", "2/3", 0.25], ["N", "4f", "1/3", "2/3", 0.1202]], "relaxed_in": "r²SCAN", "starting_structure": "a calculated one from the Alexandria database"}, "values": {"stable_charges": null, "transition_levels": null}, "ground_state": {"method": "r²SCAN", "program": "our DFT code", "energy_above_hull_meV_per_atom": 0, "magnetic_order": "none"}, "notes_on_the_results": {"notes": ["VASP then ran HSE06 on four of the defect's structures and on the perfect cell, with the atoms held. Those are the states that were stable in r²SCAN or might become so, and the hybrid hasn't tested any other charge. The valence-band top is the perfect cell's highest level, moved by r²SCAN's step from its k-point to the true top, and the gap of 5.0 eV is HSE06's by our DFT code.", "Its levels in HSE06 aren't settled, since the study in r²SCAN, with self-interaction taken out, traps a hole on it, and the hybrid binds it less than that study does, and by under 0.6 eV if at all, on a structure from that study.", "Counting from the valence-band top, the study from r²SCAN's energies, in the same gap, has (+1/0) at 0.37 eV; (0/−1) at 4.67 eV. That study's energy at a charge of +1 isn't plain r²SCAN's, whose self-interaction tends to spread a carrier. The trapped hole's energy is taken from its orbital, as calculated in the same structure without that carrier. Not all of that study's levels are settled.", "These further numbers aren't settled. By HSE06's own states, at +1, 0, −1 and −2, (+1/0) lies 0.21 eV inside the valence band, (0/−1) lies 0.16 eV below the conduction-band bottom and (−1/−2) lies 0.05 eV below the conduction-band bottom. The energy of so spread a hole depends on the cell. At its one k-point, the perfect crystal's highest filled level lies 0.19 eV below the valence-band top, and the hole gains up to 0.17 eV by exchange with itself.", "Another form of this crystal is 1 meV per atom lower, so this one may be unstable to a distortion that this supercell can't hold."], "on_the_method": {"known_error": "This sort of defect wasn't checked systematically, but donors' levels deeper than 0.1 eV were 0.3 eV from measured ones on average, and anion vacancies' 0.5 eV."}}, "run_times": {"this_property": ["Our DFT code, r²SCAN single point (8 atoms, 147 k-points): 5 s on 4 vCPUs (AMD EPYC).", "Our DFT code, HSE06 single point (8 atoms, 72 k-points): 5 s on 16 vCPUs (Intel Xeon).", "Our DFT code, r²SCAN single point with band energies (8 atoms, 243 k-points, bands at 4 k-points): 3 s on 4 vCPUs (AMD EPYC).", "Our DFT code, r²SCAN DFPT Γ-point phonons, permittivity and Born charges with their ground state (8 atoms, 147 k-points, further k-points of its own for the field's response): 25 s on 4 vCPUs (AMD EPYC).", "pydefect, finite-size charge corrections, 18 runs: 2 to 4 s each on 4 vCPUs (AMD EPYC), summing to 51 s.", "Its runs, timed or not, include those on the perfect crystal, and the semilocal search for the defect's structures."]}}